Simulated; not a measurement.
{"formula": "BaTeS3", "space_group": "Pnma", "property": "point defect", "of": {"defect": "Sb on Te's site"}, "method": {"name": "HSE06 supercell at one k-point, with the atoms held where r²SCAN+rVV10 left them after a search in PBEsol, and corrected for its size", "program": "VASP 6.6.1, with our DFT code for the band gap and the permittivities, and pydefect 0.10.1 for the correction", "known_error": "Twenty donors' levels were 0.13 eV from measured ones on average, but the eight deeper than 0.1 eV were 0.3 off and the worst 1.2; it binds localised holes less deeply than our study in r²SCAN, by up to 2 eV in the widest gaps."}, "notes": ["Charges from +1 to −1 were calculated, in a supercell of 60 atoms whose images lie 10.2 Å apart. There, at one mean-value k-point, away from Γ, VASP relaxed nine defect structures with PBEsol, and then, with r²SCAN+rVV10, the best at each charge that the defect held. A relaxation stops, often at its first step in the second functional, once it is predicted to gain under 4 meV more in the first or 8 meV in the second, and that gain is counted. One that runs out of steps may have up to 50 meV left. The size correction (after Kumagai and Oba) uses a static permittivity of 11.0 to 17.4 by axis.", "Only the nearest neighbours are listed, so longer bonds may be left out.", "The remaining notes are on the crystal's structure and ground state.", "The gap in r²SCAN+rVV10 is typically 20 to 30% too narrow, by our tests."], "caution": "Some of these results are doubtful; see the notes after them.", "values": {"host_band_gap_eV": 2.68, "stable_charges": [1, -1], "further_charges_may_be_stable": true, "transition_levels": [{"charges": "+1/-1", "above_valence_band_eV": 0.95, "below_conduction_band_eV": 1.73}]}, "structure": {"cell": {"a": 7.435, "b": 6.912, "c": 10.981}, "sites": [["Ba", "4c", 0.245, 0.25, 0.0869], ["Te", "4c", 0.4767, 0.25, 0.7552], ["S", "4c", 0.1309, 0.25, 0.5556], ["S", "8d", 0.1232, 0.514, 0.8416]], "relaxed_in": "r²SCAN+rVV10", "starting_structure": "a calculated one from the Materials Project"}, "ground_state": {"method": "r²SCAN+rVV10", "program": "our DFT code", "energy_above_hull_meV_per_atom": 0, "magnetic_order": "none"}, "notes_on_the_results": {"notes": ["VASP then ran HSE06 on four of the defect's structures and on the perfect cell, with the atoms held. Those are the states that were stable in r²SCAN or might become so, and the hybrid hasn't tested any other charge. The valence-band top is the perfect cell's highest level, moved by r²SCAN's step from its k-point to the true top, and the gap of 2.7 eV is HSE06's by our DFT code. These values leave out spin–orbit coupling, which narrows the ground state's gap by 0.03 eV.", "As the Fermi level rises through the gap, the defect's charge goes from +1 to −1. (+1/−1) lies 0.95 eV above the valence-band top and 1.73 eV below the conduction-band bottom. It takes more than one electron at once, but there the charge 0 lies 0.02 eV higher, so near that a negative U isn't shown.", "Counting from the valence-band top, the study from r²SCAN+rVV10's energies, in the same gap, has (+1/0) unsettled at 0.73 eV; (0/−1) at 1.00 eV. That study's energy at a charge of 0 isn't plain r²SCAN's, whose self-interaction tends to spread a carrier. The trapped hole's energy is taken from its orbital, as calculated in the same structure without that carrier.", "At a charge of −1, it has 3 S at 2.44 Å, where Te had 3 S at 2.38 Å. At a charge of +1, it has 4 S at 2.33 to 2.43 Å, where Te had 3 S at 2.38 Å, and lies 0.4 Å off the site, and one S atom has moved 0.9 Å towards the defect's site.", "With self-interaction taken out, the study in r²SCAN traps a hole 1.00 eV from the valence-band top, at a charge of 0. Methods can differ by half an eV or more on such a carrier, even on one structure.", "HSE06 often makes so wide a gap too narrow, by a few tenths of an eV or, in the widest, by over 2 eV, so levels may lie further from one edge or both than is given, and one just inside the true gap may be missed."]}, "run_times": {"this_property": ["Our DFT code, r²SCAN single point, 2 runs (20 atoms): 11 s (24 k-points) and 19 s (72 k-points) on 4 vCPUs (AMD EPYC).", "Our DFT code, r²SCAN single point with band energies, 2 runs (20 atoms, 24 k-points): 7 s (bands at 16 k-points) and 10 s (bands at 44 k-points) on 16 vCPUs (AMD EPYC).", "Our DFT code, r²SCAN single point with band energies (20 atoms, 24 k-points, bands at 14 k-points): 16 s on 4 vCPUs (AMD EPYC).", "Our DFT code, HSE06 single point with band energies (20 atoms, 24 k-points, bands at 3 k-points): 2.4 min on 32 vCPUs (AMD EPYC).", "Our DFT code, r²SCAN single point with band energies (20 atoms, 54 k-points, bands at 4 k-points): 27 s on 4 vCPUs (AMD EPYC).", "Our DFT code, r²SCAN DFPT Γ-point phonons, permittivity and Born charges with their ground state (20 atoms, 36 k-points, 75-point k-mesh for the density and further k-points of its own for the field's response): 2.1 min on 16 vCPUs (AMD EPYC).", "Our DFT code, r²SCAN DFPT Γ-point phonons with their ground state (20 atoms, 96 k-points): 2.2 min on 16 vCPUs (AMD EPYC).", "pydefect, finite-size charge corrections, 16 runs: 2 to 4 s each on 4 vCPUs, summing to 39 s.", "Its runs, timed or not, include those on the perfect crystal, and the semilocal search for the defect's structures."]}}